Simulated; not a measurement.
{"formula": "CeRhAs", "space_group": "Pnma", "property": "surface energy and band edges", "of": {"face": "(2 1 1)", "termination": "Rh2As, with As at 0.27 Å beneath it as cut"}, "method": {"name": "r²SCAN on a slab", "program": "dft"}, "notes": ["The slab is bare and stoichiometric. A learned potential (PET-OMat) chose its cut and starting positions, from which r²SCAN relaxed it.", "The remaining notes are on the crystal's structure and ground state.", "r²SCAN leaves the 4f electron of trivalent Ce at the Fermi level, which can make an insulator a metal. A partly filled 4f shell has several states in r²SCAN, and a calculation can end in one that is up to 0.1 eV per atom above the lowest.", "In our tests on intermetallic compounds and pnictides of trivalent Ce, HSE06 closed so narrow a gap in about half, and widened it in most others. So the gap in r²SCAN can be too wide as well as too narrow, and the crystal may be a metal.", "r²SCAN can choose the wrong magnetic order, or give one to a crystal that really has none."], "caution": "Some of these results are doubtful; see the notes after them.", "values": {"surface_energy_J_per_m2": null, "ionisation_energy_eV": null, "electron_affinity_eV": null}, "structure": {"cell": {"a": 7.688, "b": 4.431, "c": 7.137}, "sites": [["Ce", "4c", -0.0091, 0.25, 0.2314], ["Rh", "4c", 0.2551, 0.25, 0.557], ["As", "4c", 0.2792, 0.25, 0.9053]], "relaxed_in": "r²SCAN", "starting_structure": "a measured one from the Crystallography Open Database", "slab": {"atoms": 48, "thickness_A": 10.7, "surface_cell": {"a": 8.41, "b": 11.38, "gamma": 70.9}}}, "ground_state": {"method": "r²SCAN", "program": "dft", "energy_above_hull_meV_per_atom": 0, "magnetic_order": "antiferromagnetic"}, "notes_on_the_results": {"notes": ["More than 3.5 Å below the face, neighbouring atoms move 0.5 Å against each other as the slab relaxes, so it may no longer be a piece of this crystal. So its figures are unreliable, and none is given as a value.", "The cut breaks 13.3 Ce–As (3.06 to 3.21 Å), 8.8 Ce–Rh (2.74 to 3.21 Å) and 4.4 Rh–As (2.48 Å) bonds per nm², besides 4.4 Ce–Ce (3.85 Å) and 4.4 Ce–Rh (3.27 to 3.29 Å) contacts, for the two new faces together."], "on_the_method": {"known_error": "None applies, since it gives no value."}}, "run_times": {"this_property": ["The learned potential PET-OMat, first guess at the structure, which DFT may not use (24 atoms): 12 s on 4 vCPUs (Intel Xeon).", "The learned potential PET-OMat, screening and relaxations of candidate slabs, 3 runs (at most 96 atoms): from 86 s (1 face) to 8.0 min (13 faces) on 16 vCPUs, summing to 11 min.", "r²SCAN relaxation in a fixed cell, 8 runs (spin-polarised, cell with vacuum): from 85 s (48 atoms, 9 k-points, 6 steps) to 92 min (48 atoms, 20 k-points, 16 steps) on 16 vCPUs (Intel Xeon), summing to 2.3 h.", "r²SCAN single point, 8 runs (spin-polarised): from 2.5 min (24 atoms, 441 k-points) to 13 min (48 atoms, 35 k-points, cell with vacuum) on 16 vCPUs (Intel Xeon), summing to 51 min.", "HSE06 single point with band energies, 2 runs (24 atoms, 20 k-points, bands at 3 k-points, spin-polarised): 40 to 63 min each on 32 vCPUs (Intel Xeon).", "PBEsol+U single point, with its SCF unconverged (24 atoms, 6 k-points, spin-polarised): 2.7 min on 4 vCPUs (AMD EPYC).", "PBEsol+U single point, 2 runs (24 atoms, 6 k-points, spin-polarised): 2.6 to 9.3 min each on 4 vCPUs (AMD EPYC).", "PBEsol+U search for the lowest filling of the orbitals (24 atoms, 6 k-points, spin-polarised, light settings): 3.3 min on 4 vCPUs (AMD EPYC).", "r²SCAN single point with band energies, 2 runs (24 atoms, bands at 1 k-point, spin-polarised): 16 s (20 k-points) and 41 s (48 k-points) on 16 vCPUs (Intel Xeon).", "Together these used 110 vCPU-hours.", "These runs were for 3 cuts of its faces together."]}}